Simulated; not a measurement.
{"material": "amorphous SiO₂/largely crystalline HfO₂ with an oxide layer of 75% Ta and 25% Sr", "family": "dipole layers between amorphous silica and largely crystalline hafnia", "design": {"dopant": "Ta", "codopant": "Sr", "share": 25}, "added_cations_1e14_per_cm2": {"Sr": 1.81, "Ta": 5.44}, "method": "Learned potentials made this structure. NEP89 quenched the two films, and PET-MAD relaxed them, and then, with every mass set to 25 u, melted the middle of the stack at 5000 K, held it at 3200 K for 4.5 ps, cooled it to 1400 K in 9 ps and then to 100 K, and relaxed it. r²SCAN at 500 eV (PAW, Γ point, dipole correction) then relaxed it for up to 12 steps, towards 0.12 eV/Å. Atoms tagged 0 stayed where the potentials put them, and those tagged 2 moved as one body. The undoped stacks' and crystalline oxides' values were calculated beforehand in the DFT code, with the same PAW files. A threshold shift is the vacuum step of a blank, which is the same stack with a layer of HfO₂, less this stack's.", "check_against_measurements": "This method missed its check: for six elements, differences between mean shifts were 0.32 V off, where 0.25 was allowed and predicting no change gives 0.44. That supports a large change's direction, and not its size. The other quantities are unchecked. Measured with Sr alone, in other stacks: the most negative of five caps of unknown dose (Kirsch et al., Applied Physics Letters, 2008), whose shifts were 0.25 to 0.6 V in size (Sivasubramani et al., VLSI Symposium 2007).", "limits": "There is no silicon channel, gate metal or fixed charge, and the layer was put at the interface by hand. The potentials have no explicit long-range electrostatics. PET-MAD's energies favour large dipoles more than r²SCAN's do, so it probably exaggerates differences between layers. The slab's free faces can set its gap. The melt's height is fixed by an assumed volume for each oxide, which the added thickness mostly repeats.", "note": "This is one small glass. Its step scatters from glass to glass by 0.6 to 1.2 V, depending on the layer, so only the mean of many is a prediction. A state's shares are as the DFT code divides it among the atoms, and another division would give other shares.", "zero_of_the_shifts": "The blank only adds HfO₂ to HfO₂, which should shift nothing, yet its vacuum step lies 0.26 ± 0.05 V from that of the stack with no layer, for an unknown cause. So the zero of these shifts is unsure by about that much, and those from the blank were mostly more negative than the measured ones.", "threshold_shift_of_all_cells_V": {"mean": -0.465, "standard_error": 0.065, "cells": 127, "mean_from_the_stack_with_no_layer": -0.205}, "r2SCAN": {"vacuum_step_hafnia_less_silica_eV": -0.347, "slab_gap_eV": 4.113, "highest_filled_state_shares": {"Si": 0.0, "O": 0.95, "Hf": 0.04, "Ta": 0.0, "Sr": 0.0}, "lowest_empty_state_shares": {"Si": 0.0, "O": 0.37, "Hf": 0.13, "Ta": 0.49, "Sr": 0.01}, "threshold_shift_V": -0.893, "largest_force_left_eV_per_angstrom": 0.181, "dopants": {"Sr": {"effective_coordination_number": 5.67, "oxygen_bond_angstrom": 2.619, "share_of_its_oxygens_on_Si": 0.46, "share_of_its_oxygens_on_Hf": 0.23}, "Ta": {"effective_coordination_number": 4.72, "oxygen_bond_angstrom": 1.921, "share_of_its_oxygens_on_Si": 0.21, "share_of_its_oxygens_on_Hf": 0.5}}, "Si_O_Si_bridges": 45, "oxygens_on_one_Si": 6, "O_O_bonds": 0}, "structure_from_the_learned_potentials": {"cell_angstrom": [10.5, 10.5, 30.0], "elements": "Si Si O O O O Si Si O Si Si Si O O Si O O O O O Si Si Si O Si Si O O Si Si O Si O O O O O Si Si O O O O O O O O O O O Si O Si O O O Si O O O Si O O O O O O O O Si Si O O O O O Hf Hf Hf O O O Hf O O O O O Hf O Hf O Hf O O O O Hf O O Hf O Hf Hf Hf O O Hf Hf O Hf O O O O O Hf O O O O O Hf Hf Hf O Hf O Hf O O O O O O Hf O O O O O Hf O Hf Ta Sr O O O O O O O Ta Sr Ta O Ta Ta Ta O O O O O O O O O", "tags": "1110111010001000001010101001111100010000111001100100101001011110011001011121111112121222212121211222122211121122221211122121211222111122222211211111111111111111111111111", "positions_angstrom": [[1.884, 9.491, 12.949], [8.136, 1.052, 9.44], [1.896, 5.663, 9.791], [2.651, 1.291, 7.465], [3.486, 8.64, 13.336], [8.385, 9.793, 12.483], [4.594, 7.976, 12.351], [8.625, 1.405, 6.356], [7.685, 7.132, 12.818], [2.862, 2.906, 7.396], [1.826, 6.92, 8.749], [10.411, 3.842, 6.306], [5.173, 6.507, 12.739], [6.499, 3.457, 7.629], [7.624, 4.631, 7.673], [4.256, 3.054, 6.474], [7.015, 5.874, 6.849], [8.949, 10.359, 5.933], [5.901, 9.026, 12.463], [7.37, 8.236, 5.808], [9.623, 0.225, 11.864], [3.783, 0.12, 7.503], [2.293, 4.131, 10.169], [3.461, 9.398, 6.472], [7.43, 8.549, 12.046], [7.291, 8.768, 9.014], [8.755, 1.414, 7.999], [1.43, 4.136, 19.13], [10.464, 3.14, 11.764], [7.846, 4.033, 10.584], [9.726, 1.79, 12.294], [1.339, 6.909, 14.519], [2.096, 7.242, 5.603], [6.136, 8.044, 8.124], [7.091, 1.838, 5.87], [2.058, 5.858, 13.525], [9.135, 4.276, 7.219], [0.604, 6.722, 6.09], [6.324, 7.329, 6.66], [3.176, 3.6, 8.854], [0.841, 3.633, 13.029], [0.472, 10.053, 12.273], [7.604, 2.427, 10.191], [7.843, 4.937, 9.237], [9.776, 2.42, 5.724], [7.506, 8.136, 10.477], [1.744, 8.31, 9.605], [1.421, 3.504, 6.889], [3.222, 7.095, 7.925], [9.274, 4.15, 11.343], [3.409, 7.758, 6.447], [8.639, 8.682, 8.055], [6.665, 5.809, 12.829], [4.869, 7.239, 5.938], [4.106, 8.001, 10.795], [10.0, 7.893, 5.825], [8.78, 8.806, 6.406], [2.697, 10.01, 11.489], [7.026, 10.352, 9.262], [6.781, 4.768, 11.569], [2.321, 4.306, 13.167], [3.733, 5.867, 20.084], [0.99, 3.155, 10.459], [5.224, 0.85, 7.278], [3.758, 9.966, 8.964], [8.85, 3.665, 15.757], [3.023, 4.155, 11.664], [0.204, 5.249, 5.469], [0.657, 6.54, 7.707], [3.063, 9.119, 10.176], [5.748, 2.313, 6.757], [9.328, 0.335, 10.274], [6.955, 9.887, 17.207], [6.274, 2.554, 20.824], [7.928, 2.511, 24.525], [4.709, 9.787, 16.006], [7.536, 6.116, 19.056], [4.938, 4.158, 20.286], [4.864, 7.632, 20.354], [2.201, 9.713, 16.991], [10.309, 0.164, 15.925], [2.678, 6.015, 24.519], [10.144, 7.815, 20.373], [10.369, 2.513, 24.468], [1.1, 0.726, 18.934], [7.93, 6.009, 24.52], [2.671, 9.514, 24.523], [10.323, 7.766, 22.512], [9.074, 7.762, 24.098], [6.301, 7.753, 18.985], [6.487, 9.51, 22.998], [0.992, 2.443, 20.854], [9.075, 0.76, 24.1], [2.833, 5.242, 17.025], [7.6, 4.257, 22.709], [8.06, 6.233, 16.955], [8.734, 0.785, 18.9], [3.821, 0.762, 24.098], [5.073, 0.76, 22.513], [7.602, 0.758, 22.712], [2.328, 2.376, 19.106], [5.074, 7.76, 22.511], [3.821, 7.763, 24.095], [3.824, 4.262, 24.1], [10.12, 0.798, 20.418], [6.222, 9.52, 20.864], [6.592, 2.098, 14.191], [1.238, 6.015, 22.992], [7.56, 9.566, 19.253], [6.182, 6.006, 20.854], [6.488, 6.009, 22.997], [7.601, 7.762, 22.71], [5.073, 4.261, 22.515], [10.325, 0.762, 22.512], [1.128, 7.903, 18.951], [10.37, 6.014, 24.465], [2.088, 6.07, 18.763], [6.231, 0.859, 19.072], [3.692, 2.408, 20.638], [2.351, 7.766, 22.704], [2.353, 0.765, 22.707], [3.851, 0.57, 18.559], [6.487, 2.508, 22.998], [7.615, 2.572, 19.097], [1.235, 9.515, 22.993], [9.011, 2.646, 20.578], [4.824, 0.693, 20.494], [10.365, 9.515, 24.468], [1.238, 2.514, 22.995], [2.676, 2.514, 24.524], [4.411, 1.756, 16.034], [8.962, 6.019, 20.447], [0.975, 6.061, 20.788], [6.825, 2.196, 17.037], [5.112, 9.51, 24.466], [9.075, 4.259, 24.096], [5.118, 2.51, 24.472], [5.12, 6.014, 24.471], [7.923, 9.511, 24.531], [2.352, 4.264, 22.709], [4.007, 3.375, 18.362], [10.248, 4.302, 20.326], [10.324, 4.26, 22.51], [2.266, 9.537, 19.115], [3.954, 8.075, 16.454], [8.812, 8.67, 16.177], [3.709, 9.409, 20.553], [6.453, 4.363, 18.946], [8.991, 9.537, 20.743], [6.989, 4.957, 14.143], [8.982, 4.16, 18.491], [10.457, 6.303, 15.227], [0.255, 5.87, 17.86], [3.622, 3.667, 16.379], [4.69, 0.595, 13.788], [6.959, 3.415, 15.337], [3.099, 3.624, 14.418], [1.538, 0.582, 15.962], [5.49, 0.69, 17.211], [9.55, 5.224, 16.64], [1.003, 9.549, 20.849], [2.174, 0.18, 14.163], [2.372, 7.396, 15.661], [8.825, 8.022, 18.726], [1.008, 8.234, 13.657], [3.626, 7.859, 18.391], [5.29, 7.062, 16.017], [1.967, 2.296, 16.824], [5.355, 4.225, 16.055]]}, "structure_after_r2SCAN": {"cell_angstrom": [10.5, 10.5, 30.0], "elements": "Si Si O O O O Si Si O Si Si Si O O Si O O O O O Si Si Si O Si Si O O Si Si O Si O O O O O Si Si O O O O O O O O O O O Si O Si O O O Si O O O Si O O O O O O O O Si Si O O O O O Hf Hf Hf O O O Hf O O O O O Hf O Hf O Hf O O O O Hf O O Hf O Hf Hf Hf O O Hf Hf O Hf O O O O O Hf O O O O O Hf Hf Hf O Hf O Hf O O O O O O Hf O O O O O Hf O Hf Ta Sr O O O O O O O Ta Sr Ta O Ta Ta Ta O O O O O O O O O", "tags": "1110111010001000001010101001111100010000111001100100101001011110011001011121111112121222212121211222122211121122221211122121211222111122222211211111111111111111111111111", "positions_angstrom": [[1.891, 9.547, 12.854], [8.13, 1.057, 9.432], [1.856, 5.662, 9.772], [2.651, 1.291, 7.465], [3.716, 8.495, 13.46], [8.482, 9.781, 12.474], [4.731, 7.908, 12.337], [8.625, 1.405, 6.356], [7.835, 7.166, 12.784], [2.862, 2.906, 7.396], [1.826, 6.92, 8.749], [10.411, 3.842, 6.306], [5.354, 6.452, 12.63], [6.499, 3.457, 7.629], [7.624, 4.631, 7.673], [4.256, 3.054, 6.474], [7.015, 5.874, 6.849], [8.949, 10.359, 5.933], [5.994, 9.016, 12.34], [7.37, 8.236, 5.808], [9.664, 0.256, 11.821], [3.783, 0.12, 7.503], [2.266, 4.126, 10.09], [3.461, 9.398, 6.472], [7.526, 8.553, 11.997], [7.291, 8.768, 9.014], [8.755, 1.414, 7.999], [1.95, 4.025, 18.618], [10.514, 3.156, 11.73], [7.874, 4.012, 10.563], [9.804, 1.8, 12.28], [1.51, 6.8, 14.221], [2.096, 7.242, 5.603], [6.136, 8.044, 8.124], [7.091, 1.838, 5.87], [2.34, 5.823, 13.235], [9.135, 4.276, 7.219], [0.604, 6.722, 6.09], [6.324, 7.329, 6.66], [3.176, 3.6, 8.854], [0.987, 3.652, 12.918], [0.535, 10.064, 12.101], [7.594, 2.42, 10.173], [7.843, 4.937, 9.237], [9.776, 2.42, 5.724], [7.599, 8.116, 10.44], [1.778, 8.3, 9.623], [1.421, 3.504, 6.889], [3.222, 7.095, 7.925], [9.297, 4.138, 11.328], [3.409, 7.758, 6.447], [8.639, 8.682, 8.055], [6.849, 5.8, 12.749], [4.869, 7.239, 5.938], [4.162, 7.94, 10.794], [10.0, 7.893, 5.825], [8.78, 8.806, 6.406], [2.856, 9.934, 11.516], [7.026, 10.352, 9.262], [6.796, 4.763, 11.485], [2.511, 4.249, 12.941], [4.169, 5.742, 19.422], [0.971, 3.15, 10.377], [5.224, 0.85, 7.278], [3.758, 9.966, 8.964], [9.292, 3.374, 15.152], [3.147, 4.071, 11.45], [0.204, 5.249, 5.469], [0.657, 6.54, 7.707], [3.136, 9.053, 10.166], [5.748, 2.313, 6.757], [9.329, 0.355, 10.248], [7.373, 9.7, 16.602], [6.696, 2.371, 20.202], [8.366, 2.348, 23.888], [5.109, 9.698, 15.432], [7.89, 6.01, 18.496], [5.37, 4.003, 19.666], [5.253, 7.491, 19.73], [2.594, 9.557, 16.402], [10.461, -0.058, 15.622], [3.116, 5.852, 23.882], [10.551, 7.615, 19.738], [10.807, 2.351, 23.831], [1.483, 0.579, 18.134], [8.368, 5.846, 23.883], [3.109, 9.352, 23.885], [10.761, 7.603, 21.874], [9.512, 7.6, 23.461], [6.672, 7.616, 18.355], [6.925, 9.348, 22.36], [1.43, 2.218, 20.199], [9.513, 0.597, 23.463], [3.307, 5.1, 16.472], [8.038, 4.094, 22.071], [8.376, 5.892, 16.45], [9.159, 0.609, 18.296], [4.259, 0.599, 23.461], [5.511, 0.598, 21.876], [8.041, 0.595, 22.075], [2.764, 2.238, 18.553], [5.512, 7.597, 21.874], [4.259, 7.601, 23.458], [4.262, 4.1, 23.462], [10.544, 0.614, 19.781], [6.662, 9.363, 20.238], [6.891, 2.031, 13.552], [1.676, 5.853, 22.355], [7.99, 9.395, 18.626], [6.595, 5.864, 20.229], [6.926, 5.847, 22.36], [8.04, 7.599, 22.073], [5.511, 4.098, 21.878], [10.763, 0.599, 21.875], [1.512, 7.769, 18.335], [10.808, 5.852, 23.828], [2.507, 5.972, 18.102], [6.669, 0.674, 18.469], [4.125, 2.245, 20.084], [2.789, 7.603, 22.066], [2.791, 0.602, 22.069], [4.26, 0.436, 17.981], [6.925, 2.345, 22.361], [8.063, 2.378, 18.528], [1.673, 9.352, 22.356], [9.449, 2.465, 20.006], [5.26, 0.542, 19.884], [10.804, 9.352, 23.83], [1.676, 2.351, 22.358], [3.114, 2.352, 23.886], [4.826, 1.646, 15.538], [9.392, 5.806, 19.801], [1.389, 5.928, 20.17], [7.269, 1.985, 16.454], [5.55, 9.348, 23.828], [9.513, 4.096, 23.458], [5.556, 2.348, 23.834], [5.558, 5.852, 23.834], [8.361, 9.348, 23.893], [2.79, 4.101, 22.071], [4.475, 3.237, 17.854], [10.7, 4.135, 19.694], [10.762, 4.097, 21.872], [2.705, 9.362, 18.497], [4.168, 8.026, 15.703], [9.028, 8.346, 15.436], [4.135, 9.248, 19.945], [6.945, 4.181, 18.37], [9.431, 9.35, 20.106], [7.453, 4.918, 13.914], [9.523, 3.804, 17.855], [10.6, 6.136, 14.716], [0.654, 5.636, 17.288], [4.071, 3.522, 15.897], [4.773, 0.708, 13.336], [7.372, 3.189, 14.828], [3.427, 3.469, 13.995], [1.64, 0.509, 15.824], [5.904, 0.502, 16.638], [9.887, 4.912, 16.15], [1.449, 9.458, 20.192], [2.267, 0.21, 13.971], [2.41, 7.192, 15.479], [9.196, 7.796, 18.119], [1.165, 8.173, 13.409], [4.016, 7.784, 17.707], [5.456, 6.934, 15.298], [2.35, 2.286, 16.368], [5.802, 4.058, 15.562]]}, "run_times": ["melt and quench of 2 cells with the learned potential PET-MAD, 64 runs (169 atoms): 2,132 to 3,980 s each on 4 vCPUs (AMD EPYC, Intel Xeon).", "r²SCAN relaxation, 128 runs (169 atoms): 130 to 752 s each on 16 vCPUs (AMD EPYC, Intel Xeon).", "HSE06 single point, 4 runs (169 atoms): 419 to 652 s each on 16 vCPUs (AMD EPYC)."]}